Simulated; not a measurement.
{"formula": "FeSi64", "space_group": "P-43m", "property": "orbital make-up of the electronic states", "method": {"name": "r²SCAN, with Löwdin's projections of the states", "program": "our DFT code", "known_error": "In our tests on 61 crystals, our DFT code and VASP agreed within 0.05 eV on a centre and 1 point on a share nine times in ten, but another choice of orbitals often changes a share by 10 to 60% of itself, and typically moves a centre by 0.1 eV, or by 0.3 for an early metal's d and 0.7 for a metal's p."}, "notes": ["Our DFT code projects the states on free atoms' orbitals, made orthogonal by Löwdin's method, and our own script averages over energy, so counts and shares are approximate.", "A shell's centre is the mean energy of the middle 80% of its filled states, over all its element's atoms, and its marks are the means around their 10% and 90% points. Its count includes its share of the bonds, so a formally empty shell has one too.", "Energies are from the valence-band top, and states are counted down to −12 eV, or −17 for Si 3p. A shell may have gaps between its marks, so its centre is a mean and needn't be a level. Weight in a distant band can pull a mark far out, and the centre too.", "The shares of the highest filled and the lowest empty state are means over any states that are degenerate with them. Those within 0.3 eV can differ, since a flatter band nearby can outweigh that state.", "The remaining notes are on the crystal's structure and ground state.", "r²SCAN puts the magnetic metals Cr, Fe and Co too low in energy beside many of their compounds, so one that has been made can seem unstable, most of all where that element is among its competing phases.", "In an intermetallic compound, boride, carbide or silicide of a transition metal, the gap in r²SCAN can be too wide as well as too narrow.", "r²SCAN can choose the wrong magnetic order, or give one to a crystal that really has none."], "caution": "Some of these results are doubtful; see the notes after them.", "values": {"filled_shells": {"Fe 3d": {"electrons_per_atom": 7.1, "centre_eV": -1.67, "lower_mark_eV": -4.3, "upper_mark_eV": -0.1}, "Si 3p": {"electrons_per_atom": 2.8, "centre_eV": -3.9, "lower_mark_eV": -8.7, "upper_mark_eV": -1.5}}, "shares_within_0.3_eV_of_the_valence_band_top_percent": {"Si 3p": 49, "Fe 3d": 43, "the rest": 9}, "shares_within_0.3_eV_of_the_conduction_band_bottom_percent": {"Si 3p": 51, "Fe 3d": 2, "the rest": 46}, "shares_of_the_highest_filled_state_percent": {"Si 3p": 64, "Fe 3d": 29, "the rest": 8}, "shares_of_the_lowest_empty_state_percent": {"Si 3p": 43, "the rest": 57}}, "structure": {"cell": {"a": 10.889}, "sites": [["Fe", "1a", 0, 0, 0], ["Si", "4e", 0.1267, 0.1267, 0.1267], ["Si", "4e", 0.2511, 0.2511, 0.2511], ["Si", "4e", 0.6249, 0.6249, 0.6249], ["Si", "4e", 0.7498, 0.7498, 0.7498], ["Si", "6f", 0.2505, 0, 0], ["Si", "6g", 0.25, 0.5, 0.5], ["Si", "12h", 0.2496, 0.5, 0], ["Si", "12i", 0.1252, 0.1252, 0.6255], ["Si", "12i", 0.3752, 0.3752, 0.1245]], "relaxed_in": "r²SCAN", "starting_structure": "a calculated one from the Open Quantum Materials Database"}, "ground_state": {"method": "r²SCAN", "program": "our DFT code", "energy_above_hull_meV_per_atom": 37, "magnetic_order": "antiferromagnetic"}, "notes_on_the_results": {"notes": ["The rest of the states lies in shells that aren't named, such as most elements' outer s, or in no orbital, as between the atoms. At the conduction-band bottom it is so large that the named shells are a poor description. Most metals' empty p shells aren't projected on, so their neighbours' counts and shares take in part of that weight."]}, "run_times": {"this_property": ["Our DFT code, r²SCAN single point with density of states (130 atoms, 3×3×3 k-mesh, 80-point k-mesh for the density of states, spin-polarised): 23 min on 16 vCPUs (AMD EPYC)."]}}